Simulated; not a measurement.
{"film": "TiSi2", "face": "C49-TiSi₂(021)", "precursor": "Ti(CH3)Cl3", "co_reactants": ["SiH3CH3"], "about": "A calculated cycle of thermal atomic layer deposition (ALD), in growth on one face of the film itself, so it says nothing of nucleation on another material. Its values are calculated, and use a measurement only where they say so. The precursor and the process may never have been tried, and volatility wasn't calculated. * marks an adsorbed species, (g) a gas and (s) a solid. Formulas show which atoms are joined, and no multiple bonds.", "caveat": "In rev-vdW-DF2's tests of this slab with Cl, CO and an adatom, a finer k-mesh than the energies' moved an energy of adsorption by up to 0.010 eV (0.7%), a wider cell (where the site was the same) by 0.01 eV (0.8%), and more held layers by 0.04 eV (3.3%), where the percentages are of those energies' mean size. By rev-vdW-DF2's static energies this ending would take up more Si even at the film's Si-poor limit, so a lone fragment here binds to a face that would probably be partly covered. The solid TiSi2 of a cycle's reactions is the usual form, against which this one's static energy is -0.015 eV an atom in rev-vdW-DF2. The film is taken to be this form of the crystal, though it may grow in another, or be amorphous.", "series": ["Thermal ALD on C49-TiSi₂(021) with SiH3CH3, in which the metal's precursor changes", "Thermal ALD on C49-TiSi₂(021) from Ti(CH3)Cl3, in which the co-reactant changes", "Thermal ALD from Ti(CH3)Cl3 and SiH3CH3, in which the film or its face changes"], "conditions": "Ti(CH3)Cl3 at 10 Pa for 2 s, then SiH3CH3 at 100 Pa for 10 s, each followed by 5 s in vacuum.", "method": {"slab": "The slab was cut from the crystal at rev-vdW-DF2's lattice (a = 3.537, b = 13.585, c = 3.572 Å), and is 8.6 Å thick, with its lowest 56% of atoms held and Si outermost. In rev-vdW-DF2 it had the lowest surface energy, by only 0.1%, of 34 endings of 9 low-index faces that aren't polar, each in its smallest cell, at chemical potentials midway between those of the film's equilibria with its two neighbouring solids.", "dft": "Plane-wave PAW DFT in our DFT code. Each adsorbed fragment and each step was calculated alone on a slab about 11 to 14 Å wide. Learned potentials proposed poses and paths, and rev-vdW-DF2 gave the structures and the adsorbates' harmonic vibrations. r²SCAN+rVV10, optB88-vdW and RPBE are single points on those. optB88-vdW is close kin to rev-vdW-DF2, so their agreement shows little. RPBE has no dispersion, and can leave a molecule unbound on those structures, which acts as a false barrier to its landing, so its kinetics means little for bulky precursors.", "network": "The steps were listed by rule: the loss of each ligand, the scissions of small fragments, chosen transfers of H and of ligands, and the ways to volatile products. A step outside that list may be faster. A metal complex or silane that any of our cycles doses is taken only in the pose in which it lands, even where a step makes it on the face. Some have a form that is lower by 0.2 to about 2 eV, so such a step can be far too slow. No step here joins C* to C2*, which can matter. ", "rates": "Harmonic transition-state theory, on the adsorbates' own modes less a saddle's lowest, with those under 50 cm⁻¹ raised to that, and ideal gases with their full entropy. There's no tunnelling, and equivalent paths count once. Diffusion and a molecule's landing in its adsorbed state are assumed to have no barrier. An atom joins or leaves a solid, with no barrier, as a bare adatom. On a flat face a lone one usually lies well above the solid, so the last ligand may leave more easily at a real step or island. A metal atom can also do so with one of the face's O, as at a kink, and in a further run with one halogen. Either can give etching, which may or may not be real. Where DFT's layers of a compound film's own elements, or of Al or Zn, gather into islands, atoms also pass straight between those and the solids, which can speed etching as well as growth, though a step's values are a lone adatom's. Other atoms first have to leave theirs.", "simulation": "Our own mean-field rate equations, with 15 sites a nm² and nothing fitted to measurements, ran from the clean face for up to 100 cycles. Residues can go on building up for thousands, so even a growth that isn't marked as still changing may later fall, or stop. By-products never return, one with a metal, Si or B but no C or H leaves no faster than its vapour pressure in that functional allows (where it isn't also a reactant, and the calculated solids and 100 Pa of O2 can make it up; RPBE's is often many powers of ten above the others', and can give false etching), and the face keeps its structure. In a cycle, residues stay on top and block the face, and a solid that their chemical potentials favour is only noted. The precursor was also run by itself, on the steps that all its cycles on this face share, and once more with its metal's carbides, nitrides, oxides and phosphides free to grow and one atomic layer of the film within reach. Any carbon of its own can also become graphite, with no barrier, in a third such run, and in no other. In those three its own O, and its N except on a nitride, are crowded as its other fragments are. No other solid has a surface of its own, so the model can miss the growth of an oxide that ends a real window. The cycles ended sooner only where they repeated exactly, or were very slow to integrate. Any others are marked as still changing if their deposit varied by over 5% plus 0.005 atoms a nm² in the last 30, unless they swing. A swing's mean can depend on the time steps. The metal and each calculated compound of the film's two elements can grow, with no barrier to nucleation or to mixing, though a bare metal atom reaches a compound only through its pure solid, and one atomic layer of the earlier film can react in each cycle, or in the whole of a reactant's run by itself. Many windows rest on that depth. Si or B that nothing takes up stays adsorbed, so its dose limits itself by assumption. Bare foreign adatoms that are under 1e-20 a site name no solid, unless the face also holds islands of them, or bare carbon chains.", "crowding": "A fragment's binding weakens as in DFT's layers of it, or of one with the same two or more atoms other than H, and steeply beyond the densest, which a small cell can make too sharp for a large ligand. Any other, and NH3, is raised by the layer's spreading pressure times its van der Waals footprint, and if it's volatile by at most its binding. Any attraction in DFT's layers is left out, unless single atoms gather into islands. A gas with a calculated vapour pressure counts as volatile above 1e-4 Pa, a sharp switch that can itself start or stop the growth. Only this cycle's own layers lend their curves, so another cycle on this face may crowd the same fragment differently. A molecule that may lie on top of the layer takes almost no room, so one that evaporates slowly can pile up past a layer. A metal complex's saddle is raised as its reactants are, and any other by the mean of its two sides. There are no hydrogen bonds between unlike species, so NH3 and H2O are hindered too much. In 5678 of our rev-vdW-DF2 calculations of a fragment or a saddle in a layer of another, made after this rule was chosen, the mean rise was 0.52 eV, and 0.80 eV by this rule, whose mean error was 0.50 eV (77% of the rises' mean size). 40% of those layers were of O, CO, Cl or F, and 75% on pure metals. A full layer can jam, since a step's products need their whole size in it, which can give a false lack of growth. Growth can be very sensitive to those sizes: making one residue 7% smaller cut one cycle's a hundredfold, and giving fragments that differ only in H their own sizes, in place of one, moved some onsets by over 200 K, in several functionals alike. The model also assumes that H crowds only H, that bare metal atoms crowd only each other, that a co-reactant's own O, N, halogen, Si, B, Al or Zn species crowd only each other (but for O beside a halide or oxide precursor), and that all the rest crowd each other. In DFT's layers those groups do crowd each other. The assumption stands in for a real layer's defects and for reactions on top of it, so the groups' amounts can add up to more than a real face holds. One further run has a single group."}, "checks_against_measurements": ["This model missed our pass mark against published processes (70% of each outcome right, and temperatures within 50 K, better than guessing their median and 75% in order). So did an earlier version, whose cases guided its changes. It ran at its own doses, on flat faces, and is fitted to no case, but wasn't built blind to any. Growth counted, self-limited or not, at any temperature that the paper tried, unless one foreign solid stayed favoured. The figures are rev-vdW-DF2's. Its new cases are too few for a pass. Of 6 processes that grew the metal, it grew it in 3, but all of those are just old cases with one more dose. In 6 that grew an oxide or a nitride, it grew no metal, but nothing else either. For 7 precursors, its temperatures of decomposition were a mean 219 K from the published ones (42% of the absolute temperature; +162 K with its sign), or 120 K (23%; +40 K) if their carbon can become graphite, against 85 K for guessing their median. Many of the published ones are only upper bounds, and one is disputed. On the old cases, which are no test of the changes, it grew the metal in 19 of the 24 that did (RPBE in 4, and rev-vdW-DF2 in 2 if every adsorbate crowds every other), and wrongly in 3 of the 11 that didn't. It was off by 78 K (16%; +58 K) in 18 lowest reported temperatures of growth, against 47 K for guessing, and by 267 K (50%; +255 K) in 8 of decomposition, or 126 K (24%; +37 K) with graphite, against 86 K. Temperatures outside 50 to 650 °C count as those ends, and without graphite 9 of the 15 precursors didn't decompose below 650 °C. Most of the processes that grew the metal burn the ligands of Ru, Rh or Ir, and none confirms the model's growth from a chloride, or of a silicide or an aluminide.", "The model also missed our pass mark on published processes for Co, Cu, Ni, Pt, W and four nitrides, with no silicide or aluminide among them. They were listed beforehand, but the model was then changed after runs on closely related cycles, and a few weren't calculated. In rev-vdW-DF2 it grew the metal in 13 of 15 that did (7 if every adsorbate crowds every other, and 4 in RPBE), though two of those were only a Cu precursor's own decomposition. The count stayed at 13 until more of nitrogen's steps were added, which made it 14, but that came after these results had been seen, so the gain is no test. It grew the metal in just 2 of 12 more that had been set aside as poorer tests. It grew a conducting nitride in 2 of 10 that did, and only from 450 °C. Of 28 that gave an oxide, another nitride or nothing, it wrongly grew the conductor in 11 (4 with that crowding), and nothing in 14. With O₂ or O₃ as the only co-reactant, all 12 processes of Co, Cu, Ni and W really gave oxides, but it gave the metal in 7. It was off by a mean 122 K (23% of the absolute temperature; +89 K with its sign) in 11 lowest reported temperatures of growth, most of all on the nitrides, against 79 K for guessing their median. In 11 temperatures of decomposition, many only bounds and none on Cu or Ni, it was off by 264 K (51%; +264 K), or 135 K (26%; +84 K) with graphite, against 66 K. Those figures count as 650 °C the 2 that didn't grow below that, and the 7 that didn't decompose (1 with graphite).", "Against the tabulated enthalpies of 26 whole reactions of 12 precursors (halides, carbonyls and RuO₄), for each molecule of precursor, the mean absolute error was 1.57 eV (47% of the mean size) in rev-vdW-DF2, 1.59 (47%) in r²SCAN+rVV10, 1.94 (57%) in optB88-vdW and 1.76 (52%) in RPBE. Every one was too far uphill in every method, so the methods' spread doesn't show this error. VASP repeated three of them in all but RPBE, and was a further 0.05 to 0.36 eV uphill (2% to 13% of the error). In rev-vdW-DF2, 93 differences between them of over 0.3 eV (5.1 on average) were 15% off, and 95% had the right sign. So rev-vdW-DF2 missed our pass mark (0.5 eV and 15%). For 3 that burn two precursors' ligands, the mean absolute error was 5.53 eV (8.9% of the mean size) in rev-vdW-DF2, 4.46 (7.1%) in r²SCAN+rVV10, 5.67 (9.1%) in optB88-vdW and 4.88 (7.8%) in RPBE. So rev-vdW-DF2 missed our pass mark (the same).", "Against 15 barriers of small molecules on Ru, Rh, Ir and NiAl, derived from measurements (three are those of functionals that match molecular beams, one of them RPBE), the mean absolute error was 0.41 eV (46% of the mean size) in rev-vdW-DF2, 0.50 (55%) in r²SCAN+rVV10, 0.35 (39%) in optB88-vdW and 0.16 (18%) in RPBE. On average rev-vdW-DF2 put the 7 from the gas 0.56 eV (77%) too low, the 5 splittings on the surface 0.29 eV (31%) too low and the 3 recombinations 0.28 eV (22%) too high. In rev-vdW-DF2, 29 differences between them of over 0.2 eV (0.87 on average) were 58% off, and 86% had the right sign. So rev-vdW-DF2 missed our pass mark (0.2 eV and 25%, with differences under 50% off and 85% right in sign). RPBE met it. Trends between faces are barely tested. No measured case had a halogen, a precursor or a large ligand, or was on Mo or a silicide.", "Against 9 binding energies of H, O and small molecules on Ru, Rh and Ir, derived from measurements, the mean absolute error was 0.33 eV (29% of the mean size) in rev-vdW-DF2, 0.49 (43%) in r²SCAN+rVV10, 0.33 (29%) in optB88-vdW and 0.29 (25%) in RPBE. In rev-vdW-DF2, all of them were too strong. RPBE's error is mostly that of NH₃ and two alkanes, which it binds too weakly or not at all. In rev-vdW-DF2, 7 differences between them of over 0.2 eV (0.61 on average) were 25% off, and 100% had the right sign. So rev-vdW-DF2 missed our pass mark (0.2 eV and 25%, with differences under 50% off and 85% right in sign). Trends between faces are barely tested. No measured case had a halogen, a precursor or a large ligand, or was on Mo or a compound."], "this_network": {"fragments": 54, "steps": {"with a saddle": 83, "with no saddle on their lowest proposed path": 1, "with an estimated top": 2, "dropped, since a fragment of theirs falls apart by itself": 1}, "layers": 12}, "how_steps_are_given": "Each functional's list is the reaction energy and the barrier (electronic, in eV), and log10 of the rate constant per second at 200, 300 and 400 °C. All are for the bare face, and count from reactants that lie apart, so crowding changes them. A rate is the constant times each reactant's coverage, and a landing's is for one site at its dose's pressure. The bonds and the prefactor are rev-vdW-DF2's, and the prefactor goes with the electronic barrier at 300 °C. The lists of fastest steps rank only scissions, chosen transfers and desorption, and not additions or most other reverse steps, which may be faster.", "cycle": {"simulation": "rev-vdW-DF2's at 650 °C", "outcome": "self-limited growth, with solid C favoured", "its last cycle's balance for each Ti atom, to two figures, without traces but with side reactions, which an endless supply of gas can make huge": "1.2 Ti(CH3)Cl3(g) + 3.5 SiH3CH3(g) → TiSi2(s) + 0.18 TiCl3(g) + 1.5 SiCl2(g) + 2.3 C2H2(g) + 9.9 H2(g)", "route": "One closed route along that cycle's net flows, for one unit of TiSi2. Others run beside it, so its net reaction needn't be the balance.", "net": {"reaction": "Ti(CH3)Cl3(g) + 7/2 SiH3CH3(g) → TiSi2(s) + 3/2 SiCl2(g) + 9/4 C2H2(g) + 39/4 H2(g)", "electronic energy, and free energy at 200, 300 and 400 °C with each gas at 1 bar, in eV": {"rev-vdW-DF2": [9.83, 3.65, 2.6, 1.53], "r²SCAN+rVV10": [11.39, 5.2, 4.16, 3.09], "optB88-vdW": [10.22, 4.04, 2.99, 1.93], "RPBE": [10.21, 4.02, 2.98, 1.91]}, "agreement": "The functionals agree on the sign at 300 °C, where they differ by up to 1.56 eV, or 49% of its mean size.", "by_other_methods": {"about": "Enthalpy at 298 K, partly from measurement. The gases and the solid's free atoms are in each method, in Gaussians, with rev-vdW-DF2's vibrations. The atoms condense by their elements' measured enthalpies of sublimation (CRC Handbook, 2000), and a compound forms from its elements in rev-vdW-DF2. It has no spin–orbit coupling, whose lowering of a heavy atom would put deposition further downhill. No rate or simulation uses it. Against the tabulated enthalpies of 12 reductions of gaseous halides and oxides by H₂, the mean absolute error was 0.46 eV (20% of the mean size) in ωB97M-V, 0.55 (23%) in ωB97M(2) and 0.35 (15%) in CCSD(T). So ωB97M-V missed our pass mark (0.5 eV and 15%). On the 26 reactions by which the slabs' methods were checked, the mean absolute error was 0.72 eV (21% of the mean size) in ωB97M-V, 0.85 (25%) in ωB97M(2) and 0.32 (9.4%) in CCSD(T). On the 3 that burn ligands, the mean absolute error was 1.68 eV (2.7% of the mean size) in ωB97M-V, 1.68 (2.7%) in ωB97M(2) and 0.32 (2.1%) in CCSD(T) (on the 1 that gave a value). No scored case had Rh or Ir.", "enthalpy_at_25_°C_eV": {"CCSD(T)": 8.52, "ωB97M-V": 8.5, "ωB97M(2)": 8.77}}}, "doses": [{"dose": "Ti(CH3)Cl3", "sum": "Ti(CH3)Cl3(g) + 7/2 Si* → TiSi2(s) + 3/2 SiCl2(g) + 1/2 C2H2(g) + H2(g)", "steps": [{"step": "Ti(CH3)Cl3(g) → Ti(CH3)Cl3*", "rev-vdW-DF2": [-0.45, 0.0, 3.8, 3.8, 3.7], "r²SCAN+rVV10": [-0.47, 0.0, 3.8, 3.8, 3.7], "optB88-vdW": [-0.57, 0.0, 3.8, 3.8, 3.7], "RPBE": [0.28, 0.28, -3.0, -2.2, -1.6]}, {"step": "Ti(CH3)Cl3* → Ti(CH3)Cl2* + Cl*", "note": "Its top is the highest of several saddles.", "rev-vdW-DF2": [-1.47, 0.13, 10.9, 11.1, 11.3], "r²SCAN+rVV10": [-1.61, 0.14, 10.8, 11.0, 11.2], "optB88-vdW": [-1.28, 0.14, 10.8, 11.0, 11.2], "RPBE": [-0.46, 0.36, 8.4, 9.1, 9.5], "bonds_at_the_saddle": "Ti–Cl 2.25 Å", "log10_prefactor": 12.2}, {"step": "Ti(CH3)Cl2* → TiCl2* + CH3*", "rev-vdW-DF2": [-0.71, 0.25, 10.7, 11.1, 11.4], "r²SCAN+rVV10": [-0.74, 0.27, 10.4, 10.9, 11.2], "optB88-vdW": [-0.63, 0.23, 10.8, 11.2, 11.5], "RPBE": [-0.91, 0.0, 13.0, 13.1, 13.1], "bonds_at_the_saddle": "Ti–C 3.02 Å", "log10_prefactor": 13.3}, {"step": "TiCl2* → TiCl* + Cl*", "rev-vdW-DF2": [-0.32, 0.29, 9.6, 10.2, 10.5], "r²SCAN+rVV10": [-0.4, 0.14, 11.2, 11.5, 11.7], "optB88-vdW": [-0.3, 0.27, 9.9, 10.4, 10.7], "RPBE": [-0.35, 0.02, 12.5, 12.6, 12.6], "bonds_at_the_saddle": "Ti–Cl 3.16 Å", "log10_prefactor": 12.7}, {"step": "TiCl* → Ti* + Cl*", "rev-vdW-DF2": [0.67, 1.21, -0.9, 1.4, 2.9], "r²SCAN+rVV10": [0.66, 1.35, -2.4, 0.1, 1.9], "optB88-vdW": [0.74, 1.2, -0.8, 1.4, 3.0], "RPBE": [0.89, 1.53, -4.3, -1.5, 0.5], "bonds_at_the_saddle": "Ti–Cl 2.95 Å", "log10_prefactor": 12.0}, {"step": "CH3* → CH2* + H*", "rev-vdW-DF2": [0.42, 0.92, 4.4, 5.9, 6.9], "r²SCAN+rVV10": [0.42, 1.0, 3.5, 5.1, 6.3], "optB88-vdW": [0.41, 0.94, 4.1, 5.7, 6.7], "RPBE": [0.51, 1.01, 3.4, 5.1, 6.2], "bonds_at_the_saddle": "C–H 1.79 Å", "log10_prefactor": 13.9}, {"step": "CH2* → CH* + H*", "rev-vdW-DF2": [-0.33, 0.75, 6.2, 7.3, 8.2], "r²SCAN+rVV10": [-0.45, 0.84, 5.2, 6.6, 7.5], "optB88-vdW": [-0.29, 0.82, 5.4, 6.8, 7.7], "RPBE": [-0.23, 0.87, 4.9, 6.3, 7.3], "bonds_at_the_saddle": "C–H 1.64 Å", "log10_prefactor": 14.0}, {"step": "Cl* + Si* → SiCl*", "times": "3/2", "rev-vdW-DF2": [0.18, 0.89, 3.2, 4.9, 6.0], "r²SCAN+rVV10": [0.22, 1.03, 1.7, 3.6, 4.9], "optB88-vdW": [0.23, 0.97, 2.3, 4.1, 5.4], "RPBE": [-0.05, 0.72, 5.0, 6.3, 7.2], "bonds_at_the_saddle": "Si–Cl 2.57 Å", "log10_prefactor": 12.7}, {"step": "SiCl* + Cl* → SiCl2*", "times": "3/2", "rev-vdW-DF2": [0.72, 1.12, 0.7, 2.8, 4.3], "r²SCAN+rVV10": [0.73, 1.32, -1.5, 1.0, 2.7], "optB88-vdW": [0.6, 1.06, 1.4, 3.3, 4.7], "RPBE": [0.56, 1.22, -0.4, 1.9, 3.5], "bonds_at_the_saddle": "Si–Cl 2.38 Å", "log10_prefactor": 12.6}, {"step": "SiCl2* → SiCl2(g)", "times": "3/2", "rev-vdW-DF2": [2.13, 2.13, -4.8, -1.1, 1.5], "r²SCAN+rVV10": [2.53, 2.53, -9.1, -4.6, -1.5], "optB88-vdW": [2.08, 2.08, -4.3, -0.7, 1.9], "RPBE": [1.49, 1.49, 2.0, 4.5, 6.3], "log10_prefactor": 17.6}, {"step": "Ti* → Ti(s)", "reaction_energy_eV": {"rev-vdW-DF2": 0.47, "r²SCAN+rVV10": 0.6, "optB88-vdW": 0.43, "RPBE": 0.49}}, {"step": "1/2 Ti(s) + Si* → 1/2 TiSi2(s)", "times": "2", "reaction_energy_eV": {"rev-vdW-DF2": -0.81, "r²SCAN+rVV10": -0.82, "optB88-vdW": -0.71, "RPBE": -0.78}}, {"step": "2 H* → H2*", "note": "Its top is the highest of several saddles.", "rev-vdW-DF2": [0.77, 0.95, 3.6, 5.5, 6.8], "r²SCAN+rVV10": [0.99, 1.16, 1.5, 3.7, 5.3], "optB88-vdW": [0.72, 0.92, 4.0, 5.9, 7.1], "RPBE": [0.57, 0.84, 4.9, 6.5, 7.7], "bonds_at_the_saddle": "H–H 0.77 Å", "log10_prefactor": 13.9}, {"step": "H2* → H2(g)", "rev-vdW-DF2": [0.05, 0.05, 11.1, 11.0, 11.0], "r²SCAN+rVV10": [0.04, 0.04, 11.2, 11.1, 11.0], "optB88-vdW": [0.06, 0.06, 11.0, 10.9, 10.9], "RPBE": [-0.01, 0.0, 11.7, 11.5, 11.4], "log10_prefactor": 11.5}, {"step": "C2H2* → C2H2(g)", "times": "1/2", "rev-vdW-DF2": [2.42, 2.42, -7.8, -3.4, -0.4], "r²SCAN+rVV10": [2.62, 2.62, -9.9, -5.2, -1.9], "optB88-vdW": [2.34, 2.34, -6.9, -2.7, 0.2], "RPBE": [1.76, 1.76, -0.8, 2.3, 4.5], "log10_prefactor": 17.8}, {"step": "CHC* → C2* + H*", "times": "1/2", "rev-vdW-DF2": [0.37, 1.25, 1.1, 3.2, 4.7], "r²SCAN+rVV10": [0.26, 1.29, 0.8, 2.9, 4.5], "optB88-vdW": [0.4, 1.29, 0.8, 2.9, 4.5], "RPBE": [0.35, 1.34, 0.1, 2.4, 4.0], "bonds_at_the_saddle": "C–H 1.50 Å", "log10_prefactor": 14.2}, {"step": "C2* → 2 C*", "times": "1/2", "rev-vdW-DF2": [-0.84, 0.88, 4.4, 6.0, 7.1], "r²SCAN+rVV10": [-0.97, 0.98, 3.3, 5.1, 6.4], "optB88-vdW": [-0.97, 0.83, 4.9, 6.4, 7.5], "RPBE": [-0.67, 1.02, 2.9, 4.7, 6.0], "bonds_at_the_saddle": "C–C 1.94 Å", "log10_prefactor": 13.7}, {"step": "CH* + C* → CHC*", "rev-vdW-DF2": [0.67, 1.46, -2.6, 0.1, 2.0], "r²SCAN+rVV10": [0.9, 1.62, -4.4, -1.4, 0.7], "optB88-vdW": [0.71, 1.52, -3.3, -0.5, 1.5], "RPBE": [0.62, 1.4, -2.0, 0.6, 2.4], "bonds_at_the_saddle": "C–C 1.98 Å", "log10_prefactor": 12.9}, {"step": "CHC* + H* → C2H2*", "times": "1/2", "rev-vdW-DF2": [-0.1, 0.41, 8.8, 9.5, 10.0], "r²SCAN+rVV10": [-0.15, 0.45, 8.3, 9.1, 9.7], "optB88-vdW": [-0.12, 0.44, 8.4, 9.2, 9.7], "RPBE": [-0.25, 0.41, 8.7, 9.5, 10.0], "bonds_at_the_saddle": "C–H 1.56 Å", "log10_prefactor": 13.1}]}, {"dose": "SiH3CH3", "sum": "7/2 SiH3CH3(g) → 7/4 C2H2(g) + 35/4 H2(g) + 7/2 Si*", "steps": [{"step": "SiH3CH3(g) → SiH3CH3*", "times": "7/2", "rev-vdW-DF2": [-0.33, 0.0, 5.1, 5.0, 4.9], "r²SCAN+rVV10": [-0.33, 0.0, 5.1, 5.0, 4.9], "optB88-vdW": [-0.35, 0.0, 5.1, 5.0, 5.0], "RPBE": [0.3, 0.3, -1.1, -0.4, 0.2]}, {"step": "SiH3CH3* → SiH2CH3* + H*", "times": "7/2", "note": "Its top is the highest of several saddles.", "rev-vdW-DF2": [-1.14, 0.06, 11.8, 11.8, 11.8], "r²SCAN+rVV10": [-1.33, 0.0, 12.8, 12.6, 12.5], "optB88-vdW": [-1.06, 0.17, 10.6, 10.8, 10.9], "RPBE": [-1.01, 0.19, 10.4, 10.6, 10.8], "bonds_at_the_saddle": "Si–H 1.90 Å", "log10_prefactor": 12.3}, {"step": "SiH2CH3* → SiHCH3* + H*", "times": "7/2", "rev-vdW-DF2": [-0.07, 0.38, 9.5, 10.1, 10.5], "r²SCAN+rVV10": [-0.2, 0.41, 9.1, 9.8, 10.2], "optB88-vdW": [0.02, 0.47, 8.5, 9.2, 9.8], "RPBE": [-0.02, 0.46, 8.7, 9.4, 9.9], "bonds_at_the_saddle": "Si–H 1.83 Å", "log10_prefactor": 13.4}, {"step": "SiHCH3* → SiCH3* + H*", "times": "7/2", "rev-vdW-DF2": [-0.45, 0.24, 11.6, 12.0, 12.3], "r²SCAN+rVV10": [-0.46, 0.37, 10.2, 10.9, 11.3], "optB88-vdW": [-0.38, 0.32, 10.7, 11.3, 11.6], "RPBE": [-0.47, 0.24, 11.7, 12.0, 12.3], "bonds_at_the_saddle": "Si–H 2.17 Å", "log10_prefactor": 14.1}, {"step": "SiCH3* → CH3* + Si*", "times": "7/2", "rev-vdW-DF2": [0.03, 1.55, -3.1, -0.3, 1.7], "r²SCAN+rVV10": [-0.02, 1.71, -4.7, -1.6, 0.6], "optB88-vdW": [-0.01, 1.57, -3.4, -0.5, 1.6], "RPBE": [0.24, 1.6, -3.6, -0.7, 1.4], "bonds_at_the_saddle": "C–Si 2.29 Å", "log10_prefactor": 13.4}, {"step": "CH3* → CH2* + H*", "times": "7/2", "values": "as above"}, {"step": "CH2* → CH* + H*", "times": "7/2", "values": "as above"}, {"step": "2 H* → H2*", "times": "35/4", "values": "as above"}, {"step": "H2* → H2(g)", "times": "35/4", "values": "as above"}, {"step": "C2H2* → C2H2(g)", "times": "7/4", "values": "as above"}, {"step": "CHC* → C2* + H*", "times": "7/4", "values": "as above"}, {"step": "C2* → 2 C*", "times": "7/4", "values": "as above"}, {"step": "CH* + C* → CHC*", "times": "7/2", "values": "as above"}, {"step": "CHC* + H* → C2H2*", "times": "7/4", "values": "as above"}]}]}, "competing_reactions": {"fastest_steps_of_each_reactant_and_ligand": {"Ti(CH3)Cl3*": [{"step": "Ti(CH3)Cl3* → Ti(CH3)Cl3(g)", "rev-vdW-DF2": [0.45, 0.45, 12.1, 12.7, 13.1], "r²SCAN+rVV10": [0.47, 0.47, 11.8, 12.4, 12.9], "optB88-vdW": [0.57, 0.57, 10.7, 11.6, 12.1], "RPBE": [-0.28, 0.0, 13.0, 13.1, 13.1], "log10_prefactor": 16.6}, {"step": "Ti(CH3)Cl3* → Ti(CH3)Cl2* + Cl*", "values": "as above"}, {"step": "Ti(CH3)Cl3* + H* → TiCl3* + CH4*", "note": "Its top is the highest of several saddles.", "rev-vdW-DF2": [-1.47, 0.21, 9.1, 9.5, 9.7], "r²SCAN+rVV10": [-1.43, 0.3, 8.1, 8.6, 9.0], "optB88-vdW": [-1.42, 0.41, 6.9, 7.7, 8.2], "RPBE": [-0.85, 0.93, 1.4, 3.1, 4.3], "bonds_at_the_saddle": "Ti–C 2.21 Å, C–H 1.55 Å", "log10_prefactor": 11.3}], "SiH3CH3*": [{"step": "SiH3CH3* → SiH3CH3(g)", "rev-vdW-DF2": [0.33, 0.33, 12.5, 12.9, 13.1], "r²SCAN+rVV10": [0.33, 0.33, 12.5, 13.0, 13.1], "optB88-vdW": [0.35, 0.35, 12.3, 12.8, 13.1], "RPBE": [-0.3, 0.0, 13.0, 13.1, 13.1], "log10_prefactor": 15.8}, {"step": "SiH3CH3* → SiH2CH3* + H*", "values": "as above"}, {"step": "SiH3CH3* → SiH3* + CH3*", "rev-vdW-DF2": [-1.11, -3.2, -0.6, 1.2], "r²SCAN+rVV10": [-1.31, 1.51, -3.8, -1.1, 0.8], "optB88-vdW": [-1.02, 1.56, -4.3, -1.5, 0.5], "RPBE": [-0.85, 1.64, -5.2, -2.2, -0.2], "bonds_at_the_saddle": "C–Si 2.29 Å", "log10_prefactor": 12.2}], "CH3*": [{"step": "CH3* → CH2* + H*", "values": "as above"}, {"step": "CH3* → CH3(g)", "rev-vdW-DF2": [2.7, 2.7, -11.0, -6.2, -2.9], "r²SCAN+rVV10": [2.68, 2.68, -10.7, -6.0, -2.7], "optB88-vdW": [2.64, 2.64, -10.3, -5.7, -2.4], "RPBE": [2.16, 2.16, -5.2, -1.4, 1.2], "log10_prefactor": 17.6}]}, "the_precursor_alone": {"about": "One dose and purge of the precursor on the clean face at 400 °C, in rev-vdW-DF2's simulation.", "gases_given_off_less_taken_up_per_nm2": {"H2(g)": 6.2, "Ti(CH3)Cl3(g)": -4.1, "TiCl4(g)": 3.0, "TiCl3(g)": 0.13, "SiCl2(g)": 0.0065, "HCl(g)": 0.0057}, "left_on_each_nm2": {"Si*": 3.8, "C*": 3.5, "C2*": 0.3}, "one_of_its_routes": "1/4 TiSi2(s) + Ti(CH3)Cl3(g) → 1/2 TiSi(s) + 3/4 TiCl4(g) + 3/2 H2(g) + C*", "steps": [{"step": "Ti(CH3)Cl3(g) → Ti(CH3)Cl3*", "values": "as above"}, {"step": "Ti(CH3)Cl3* → Ti(CH3)Cl2* + Cl*", "values": "as above"}, {"step": "Ti(CH3)Cl2* → TiCl2* + CH3*", "values": "as above"}, {"step": "TiCl2* → TiCl* + Cl*", "times": "1/4", "values": "as above"}, {"step": "TiCl* → Ti* + Cl*", "times": "1/4", "values": "as above"}, {"step": "TiCl2* + Cl* → TiCl3*", "times": "3/4", "rev-vdW-DF2": [0.18, 0.63, 5.9, 7.1, 7.9], "r²SCAN+rVV10": [0.18, 0.71, 5.0, 6.3, 7.3], "optB88-vdW": [0.02, 0.45, 7.8, 8.6, 9.2], "RPBE": [0.4, 0.49, 7.4, 8.3, 9.0], "bonds_at_the_saddle": "Ti–Cl 3.35 Å", "log10_prefactor": 12.6}, {"step": "TiCl3* + Cl* → TiCl4*", "times": "3/4", "rev-vdW-DF2": [1.39, 1.39, -0.5, 2.0, 3.7], "r²SCAN+rVV10": [1.55, 1.55, -1.8, 0.9, 2.8], "optB88-vdW": [1.29, 1.31, -0.1, 2.3, 4.0], "RPBE": [0.34, 0.88, 4.5, 6.1, 7.2], "bonds_at_the_saddle": "Ti–Cl 2.37 Å", "log10_prefactor": 14.3}, {"step": "TiCl4* → TiCl4(g)", "times": "3/4", "rev-vdW-DF2": [0.44, 0.44, 11.6, 12.2, 12.6], "r²SCAN+rVV10": [0.45, 0.45, 11.5, 12.1, 12.5], "optB88-vdW": [0.56, 0.56, 10.3, 11.2, 11.7], "RPBE": [-0.24, 0.0, 13.0, 13.1, 13.1], "log10_prefactor": 16.1}, {"step": "CH3* → CH2* + H*", "values": "as above"}, {"step": "CH2* → CH* + H*", "values": "as above"}, {"step": "CH* → C* + H*", "rev-vdW-DF2": [0.19, 1.5, -1.5, 1.1, 2.9], "r²SCAN+rVV10": [0.19, 1.67, -3.3, -0.5, 1.6], "optB88-vdW": [0.15, 1.51, -1.6, 1.0, 2.8], "RPBE": [0.3, 1.57, -2.3, 0.4, 2.3], "bonds_at_the_saddle": "C–H 1.61 Å", "log10_prefactor": 14.2}, {"step": "2 H* → H2*", "times": "3/2", "values": "as above"}, {"step": "H2* → H2(g)", "times": "3/2", "values": "as above"}, {"step": "Ti* → Ti(s)", "times": "1/4", "values": "as above"}, {"step": "TiSi2(s) → TiSi(s) + Si*", "times": "1/2", "reaction_energy_eV": {"rev-vdW-DF2": 0.1, "r²SCAN+rVV10": 0.0, "optB88-vdW": -0.03, "RPBE": 0.07}}, {"step": "1/2 Ti(s) + Si* → 1/2 TiSi2(s)", "times": "1/2", "values": "as above"}]}, "by_thermodynamics": {"about": "Each reactant's most favourable overall reaction by itself or with the film, whatever its rate, among the calculated solids and this network's gases, by rev-vdW-DF2's free energy at 300 °C.", "Ti(CH3)Cl3": {"reaction": "1/4 TiSi2(s) + Ti(CH3)Cl3(g) → 1/2 SiC(s) + 1/2 TiC(s) + 3/4 TiCl4(g) + 3/2 H2(g)", "electronic energy, and free energy at 200, 300 and 400 °C with each gas at 1 bar, in eV": {"rev-vdW-DF2": [-0.47, -1.2, -1.3, -1.4], "r²SCAN+rVV10": [-0.39, -1.12, -1.22, -1.32], "optB88-vdW": [-0.52, -1.25, -1.35], "RPBE": [0.02, -0.71, -0.81, -0.91]}}, "SiH3CH3": {"reaction": "SiH3CH3(g) → SiC(s) + 3 H2(g)", "electronic energy, and free energy at 200, 300 and 400 °C with each gas at 1 bar, in eV": {"rev-vdW-DF2": [-0.01, -1.2, -1.38, -1.57], "r²SCAN+rVV10": [0.08, -1.11, -1.29, -1.48], "optB88-vdW": [0.03, -1.17, -1.35, -1.53], "RPBE": [0.6, -0.59, -0.77, -0.96]}, "agreement": "The functionals agree on the sign at 300 °C, where they differ by up to 0.61 eV, or 51% of its mean size."}}, "decomposition_in_the_gas": {"method": "Single points in Gaussian bases in our DFT code, on PBE0-D3(BJ) structures, for the single steps that a search with the learned potential OrbMol-v2 found likeliest. Saddles have transition-state theory's rates, and bonds that break without one a ceiling, from rejoining at every collision. The rates are for 10 Pa of the vapour in 100 Pa of N2, and are forward ones alone, so less is lost where the products rejoin. Surfaces, chains and routes of several steps aren't counted, and can be far faster. Against 5 measured rates of silanes' and aluminium alkyls' eliminations at high pressure, the rates were off by a mean factor of 18.1 in ωB97M-V, 19.8 in PBE0-D3(BJ) and 86.0 in r²SCAN-D4. As free-energy barriers, in ωB97M-V, 8 differences between them of over 0.2 eV (0.68 on average) were 29% off, and 100% had the right sign. So ωB97M-V missed our pass mark (tenfold, with differences under 50% off and 85% right in sign). No transition metal's rate was checked, nor the slowing at low pressure. These rates aren't in the simulation.", "Ti(CH3)Cl3": {"fastest_at_400_°C": "Ti(CH3)Cl3 → TiCl3 + CH3", "log10 of a ceiling on the calculated channels' forward rate per second at 200, 300 and 400 °C": {"ωB97M-V": [-5.4, -1.9, 0.3], "PBE0-D3(BJ)": [-5.9, -2.3, 0.0], "r²SCAN-D4": [-7.2, -3.2, -0.7], "ωB97M(2)": [-7.0, -3.1, -0.6], "CCSD(T)": [-7.2, -3.2, -0.7]}}, "SiH3CH3": {"fastest_at_400_°C": "SiH3CH3 → SiHCH3 + H2", "doubts": ["This molecule is one of the check's. At 915 °C and high pressure, ωB97M-V's rate for single molecules is 1.8 times too slow."], "log10 of the calculated channels' forward rate per second at 200, 300 and 400 °C": {"ωB97M-V": [-14.1, -9.2, -5.7], "PBE0-D3(BJ)": [-12.9, -8.2, -4.9], "r²SCAN-D4": [-12.6, -7.9, -4.7], "ωB97M(2)": [-15.1, -10.0, -6.4], "CCSD(T)": [-14.6, -9.5, -6.0]}}}}, "simulated_growth": {"about": "Simulated every 25 °C. Growth is the metal's atoms a nm² in the last cycle, and counts from 0.15. It's unlimited, as in chemical vapour deposition, if it's over 30 or if a dose of the precursor by itself still deposits over a quarter as much after 200 to 1,900 s of it, on the shared steps, which lack any traps or routes that this cycle's add. That deposit may then still be changing, by tenfold or more. What one reactant deposits otherwise is named at about that share, and etching is a net loss of the metal. Such rates assume an endless supply of gas. Self-limited growth needn't be saturated, since the cycle may clear the residues that stop a reactant by itself. A window is where growth is self-limited, the metal's share of the deposit is within 9 at.% of the film's, the precursor doesn't go on depositing with its residues, and no foreign solid is named. One is named only if it's favoured at the end of every dose (in unlimited growth, of the precursor's), among the elements and the incomplete set of compounds, nearly all binary, that were calculated. The face also has to hold over one atom a nm² of each of its foreign elements, even if only in whole ligands, so a solid may be favoured within a window too. Of several, the one that gains most for each of its atoms is named, though another may be more stable. Here the precursor by itself gets up to 2,900 s, which end in up to 600 doses of 2 s. All four functionals put every checked deposition from a halide, a carbonyl or RuO4 too far uphill, by about half of its enthalpy's mean size, so a lack of growth, or etching, may be false even where they agree.", "doubt": "The precursor's carbon has no sink in the model's main runs, so any that stays shuts the face, and limits the growth by assumption. A lack of deposition by the precursor alone, or a window's upper end, is therefore no sign that it's stable. In the other limit, if its carbon can also become graphite with no barrier, which may be too easy, the precursor alone first goes on depositing at 200 °C in rev-vdW-DF2. Only bare C atoms and chains become graphite, so any other fragments can jam the face, and delay that by over 100 K. In optB88-vdW the equations couldn't be integrated at some temperatures up to 400 °C, which count as giving no growth.", "rev-vdW-DF2": {"outcomes": {"50 to 300 °C": "no growth of TiSi2, with solid C favoured", "325 to 425 °C": "no growth of TiSi2, with solid SiC favoured", "450 to 625 °C": "no growth of TiSi2, with solid C favoured", "650 °C": "self-limited growth, with solid C favoured"}, "°C": [100, 150, 200, 250, 300, 350, 400], "Ti in a cycle": [0, 0, 0, 0, 0, 0, 0], "Si in a cycle": [0, 0, 0, 0.011, 0, 0, 0], "Ti from the precursor alone, with no sink for its carbon": [0, 0, 0, 0, 0, 0, 0], "Ti from the precursor alone, if its residues can form solids, and its carbon graphite, with no barrier": [0, 0, 0.21, null, 1.2, 1.6, 1.6], "still_changing_in_the_last_cycle": "150 and 275 °C", "C left in broken ligands by its first dose": [1.4, 1.8, 2.2, 2.9, 3.4, 3.8, 4.1], "at_400_°C_where_the_cycles_give_no_growth": {"left_on_each_nm2": {"Si*": 15, "C2*": 5.8, "C*": 0.49}, "most_limiting_step": "TiCl* → Ti* + Cl*, in the dose and purge of Ti(CH3)Cl3. Its barrier on the bare face is 1.21 eV. Made ten times faster both ways, it raises the growth a few cycles later from 0.00076 to 0.002, the most of 2 tried that pile up no residue. Over the last 20 of 200 more cycles the mean growth is 0.002 with that haste, and 0.00062 without. It makes a bare adatom, which real growth may not need."}}, "r²SCAN+rVV10": {"outcomes": {"50 to 75 °C": "no growth of TiSi2, with solid SiC favoured", "100 to 350 °C": "no growth of TiSi2, with solid C favoured", "375 to 650 °C": "no growth of TiSi2, with solid SiC favoured"}, "°C": [100, 150, 200, 250, 300, 350, 400], "Ti in a cycle": [0, 0.0054, 0, 0, 0, 0, 0], "Si in a cycle": [0, 0, 0, 0, 0.01, 0, 0], "Ti from the precursor alone, with no sink for its carbon": [0, 0, 0, 0, 0, 0, 0], "Ti from the precursor alone, if its residues can form solids, and its carbon graphite, with no barrier": [0, 0, 0, 0.16, 0.6, 0.83, 1.1], "still_changing_in_the_last_cycle": "200 °C", "C left in broken ligands by its first dose": [1.3, 1.4, 1.7, 2.2, 2.7, 3.2, 3.7], "at_400_°C_where_the_cycles_give_no_growth": {"left_on_each_nm2": {"Si*": 15, "C2*": 7.2, "C*": 0.23}, "most_limiting_step": "None was found within a few cycles, but making C2H2* → C2H2(g) ten times faster both ways helps later. Over the last 20 of 200 more cycles the mean growth is 6.7e-05 with that haste, and 1.4e-05 without. No other step was followed so long."}}, "optB88-vdW": {"outcomes": {"50 °C": "no growth of TiSi2, with solid SiC favoured", "75 to 200 °C": "no growth of TiSi2, with solid C favoured", "225 °C": "the equations couldn't be integrated", "250 to 325 °C": "no growth of TiSi2, with solid C favoured", "350 to 425 °C": "no growth of TiSi2, with solid SiC favoured", "450 to 650 °C": "no growth of TiSi2, with solid C favoured"}, "°C": [100, 150, 200, 250, 300, 350, 400], "Ti in a cycle": [0, 0, 0, 0, 0, 0, 0], "Si in a cycle": [0, 0, 0, 0.0051, 0, 0, 0], "Ti from the precursor alone, with no sink for its carbon": [0, 0, 0, 0, 0, 0, 0], "Ti from the precursor alone, if its residues can form solids, and its carbon graphite, with no barrier": [0, 0, 0.28, 1.7, 7.5, 21, 19], "still_changing_in_the_last_cycle": "150 °C", "C left in broken ligands by its first dose": [2.7, 3.1, 3.3, 3.9, 4.1, 4.3, 4.5], "at_400_°C_where_the_cycles_give_no_growth": {"left_on_each_nm2": {"Si*": 15, "C2*": 3.5, "C*": 1.7}, "most_limiting_step": "SiCl* + Cl* → SiCl2*, in the dose and purge of Ti(CH3)Cl3. Its barrier on the bare face is 1.06 eV. Made ten times faster both ways, it raises the growth a few cycles later from 0.0016 to 0.0059, the most of 3 tried that pile up no residue. Over the last 20 of 200 more cycles the mean growth is 0.0083 with that haste, and 0.0013 without."}}, "RPBE": {"outcomes": {"50 to 325 °C": "no growth of TiSi2", "350 to 375 °C": "no growth of TiSi2, with solid TiC favoured", "400 °C": "no growth of TiSi2, with solid SiC favoured", "425 to 600 °C": "no growth of TiSi2, with solid C favoured", "625 to 650 °C": "no growth of TiSi2, with solid SiC favoured"}, "°C": [100, 150, 200, 250, 300, 350, 400], "Ti in a cycle": [0, 0, 0, 0, 0, 0, 0], "Si in a cycle": [0, 0, 0, 0, 0.0052, 0.014, 0.022], "Ti from the precursor alone, with no sink for its carbon": [0, 0, 0, 0, 0, 0, 0], "Ti from the precursor alone, if its residues can form solids, and its carbon graphite, with no barrier": [0, 0, 0, 0, 0, 0, 0], "still_changing_in_the_last_cycle": "400 to 425 and 550 °C", "C left in broken ligands by its first dose": [0, 0, 0, 0, 0, 0, 0], "at_400_°C_where_the_cycles_give_no_growth": {"left_on_each_nm2": {"Si*": 3.8, "C*": 3.2}, "most_limiting_step": "The face is still slowly filling with C, of which the doses remove less than they bring."}}, "rev-vdW-DF2, if every adsorbate crowds every other": {"50 °C": "no growth of TiSi2, with solid SiC favoured", "75 to 275 °C": "no growth of TiSi2, with solid C favoured", "300 °C": "no growth of TiSi2, with solid SiC favoured", "325 °C": "no growth of TiSi2, with solid SiC favoured; the precursor by itself deposits more if its residues can form TiC", "350 to 650 °C": "no growth of TiSi2; the precursor by itself deposits more if its residues can form TiC"}, "rev-vdW-DF2, if a metal atom can join or leave the film with one halogen, as at a kink": {"50 to 625 °C": "no growth of TiSi2, with solid C favoured", "650 °C": "self-limited growth, with solid C favoured"}}, "one_simulated_cycle": {"about": "Cycle 34 of rev-vdW-DF2's simulation at 650 °C, on each nm². Only the largest amounts are given.", "doses": [{"dose": "Ti(CH3)Cl3", "gases_given_off_less_taken_up": {"SiCl2(g)": 0.26, "H2(g)": 0.25, "Ti(CH3)Cl3(g)": -0.2, "C2H2(g)": 0.059, "TiCl3(g)": 0.032}, "left_after_its_purge": {"Si*": 14, "C2*": 2.6, "C*": 2.2}, "change_in_solids": {"TiSi2(s)": 0.17}}, {"dose": "SiH3CH3", "gases_given_off_less_taken_up": {"H2(g)": 1.5, "SiH3CH3(g)": -0.61, "C2H2(g)": 0.35}, "left_after_its_purge": {"Si*": 15, "C2*": 2.5, "C*": 2.2}, "change_in_solids": {}}]}, "simulated_window_up_to_400_°C": {"rev-vdW-DF2": "none", "r²SCAN+rVV10": "none", "optB88-vdW": "none", "RPBE": "none", "agreement": "No functional has one.", "rev-vdW-DF2, if every adsorbate crowds every other": "none", "rev-vdW-DF2, if a metal atom can join or leave the film with one halogen, as at a kink": "none"}}